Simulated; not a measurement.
{"formula": "Ba2Pt3AgBi4", "space_group": "P-4m2", "property": "plasma frequency and Fermi velocity", "method": {"name": "r²SCAN+rVV10", "program": "The DFT code and BoltzTraP2 26.3.1", "known_error": "In our tests on 28 metals, its plasma frequencies missed the measured ones by 13% in the median and were mostly too high, most of all in the magnets Fe and FeSn, at 1.7 and 2.6 times the measured."}, "notes": ["BoltzTraP2 interpolated the bands from 196 irreducible k-points. The sums over the Fermi surface are at 300 K, without spin–orbit coupling. The plasma frequency is Drude's, unscreened. All electrons are taken to have one mean free path λ, which isn't calculated. Correlations that make electrons heavier are left out."], "values": {"plasma_frequency_eV": 3.6, "rms_fermi_velocity_1e5_m_per_s": 5.5, "resistivity_times_mean_free_path_1e-16_ohm_m2": 22.9, "lowest_plasma_frequency_eV": 2.48, "highest_plasma_frequency_eV": 4.05, "resistivity_times_mean_free_path_along_best_axis_1e-16_ohm_m2": 18.7, "resistivity_times_mean_free_path_along_worst_axis_1e-16_ohm_m2": 41.5}, "structure": {"cell": {"a": 4.912, "c": 10.988}, "sites": [["Ba", "2g", 0, 0.5, 0.2422], ["Pt", "1a", 0, 0, 0], ["Pt", "2g", 0, 0.5, 0.6202], ["Ag", "1b", 0.5, 0.5, 0], ["Bi", "1c", 0.5, 0.5, 0.5], ["Bi", "1d", 0, 0, 0.5], ["Bi", "2g", 0, 0.5, 0.869]], "relaxed_in": "r²SCAN+rVV10", "starting_structure": "a calculated one from the Alexandria database"}, "ground_state": {"method": "r²SCAN+rVV10", "program": "dft", "energy_above_hull_meV_per_atom": 18, "magnetic_order": "none"}, "notes_on_the_results": {"notes": ["The plasma frequency is 4.05 eV in the ab plane and 2.48 along c, with a root mean square of 3.60. On their own k-mesh, these sums have 0.43 states per eV and atom at the Fermi level.", "The resistivity times λ is 18.7 × 10⁻¹⁶ Ω m² in the ab plane and 41.5 along c, with a harmonic mean of 22.9."]}, "run_times": {"this_property": ["r²SCAN+rVV10 single point with band energies, 5 runs (10 atoms, 192 k-points): from 13 s (bands at 40 k-points) to 48 s (bands at 320 k-points) on 16 vCPUs (AMD EPYC), summing to 2.4 min.", "BoltzTraP2, band interpolation and Boltzmann transport, 3 runs (10 atoms, 4 bands): from 4 s (40 irreducible k-points) to 5 s (196 irreducible k-points) on 4 vCPUs (Intel Xeon), summing to 13 s.", "Together these used 39 vCPU-minutes."]}}